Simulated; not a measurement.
{"material": "amorphous Sn₅₇In₄₃ oxide", "family": "amorphous oxide semiconductors", "design": {"base": "In", "second": "Sn", "second_percent": 57, "third": null, "third_percent": 0, "fourth": null, "fourth_percent": 0}, "nominal_atomic_percent": {"In": 15.44, "O": 64.09, "Sn": 20.47}, "method": "One cell of this glass, which learned potentials quenched from the melt and DFT then relaxed. One cell's values scatter about the glass's. Springs kept the hot anions from pairing. So fast a quench leaves more disorder than a real glass has, and the composition may really crystallise or unmix. VASP then calculated the cells in r²SCAN+rVV10 at one k-point, without spin. A cell counts as relaxed if no force is over 0.15 eV/Å. A learned potential proposes how the ions follow a strain or a field, and directions in which it slides are pinned. That can leave one cell's modulus a fifth too high. The moduli are Voigt's averages, an upper bound. Neighbours are counted within 1.32 times the cation's usual distance to its three nearest anions, and their means are over the cations. The mean bond length averages each kind of bond's median. The formation energy is from the elements' crystals and molecules, whose runs had their own cutoff and k-meshes, with no correction. The electrons' responses are plain r²SCAN's. ε∞ is from our DFT code, by perturbation theory on a 3×3×3 mesh, with the cells as VASP had relaxed them. The ions' part of κ is VASP's, with Born charges from a finite field at one k-point. The spectrum is VASP's, of independent electrons on a 3×3×3 mesh, with the empty bands raised by HSE06's shift. Tauc's line is fitted where α is 30,000 to 200,000 per cm, and no gap is given where it ends well below the cells' lowest transitions. The index is at 633 nm, from our DFT code's ε∞, with that spectrum's dispersion.", "check_against_measurements": {"summary": "Against measurements on dense films and bulk glasses of oxides and oxynitrides, this method's mean error, and its root-mean-square error in a change, were: density 1% low and 5% (45 cases); Young's modulus 18% low and 21% (29 cases); index 1% high and 3% (34 cases); dielectric constant κ 3% low and 37% (76 cases); Tauc gap 13% low and 23% (31 cases, and 1 with no value). Over amorphous materials of all sorts, they were 1% high and 2% for 50 bond lengths, and 1% high and 13% for 53 coordination numbers. No formation energy or thermal conductivity was compared. Those cases had ε∞ from VASP's finite field at one k-point, so the index and κ with our DFT code's ε∞ haven't been compared with measurements.", "properties": {"density": {"bar": "met", "least_change_taken_as_resolved": "12%"}, "Young's modulus": {"bar": "missed, with an error in a change of 21% (23% among films), against a bar of 11% and 64% for predicting no change", "least_change_taken_as_resolved": "26%"}, "refractive index": {"bar": "missed, with an error in a change of 4.1% among films, against a bar of 3.5% and 19% for predicting no change", "least_change_taken_as_resolved": "7%"}, "dielectric constant κ": {"bar": "missed, with an error in a change of 37% (45% among films), against a bar of 15% and 90% for predicting no change", "least_change_taken_as_resolved": "57%"}, "mean bond length": {"bar": "missed, with an error in a change of 2.7% among films, against a bar of 2% and 22% for predicting no change", "least_change_taken_as_resolved": "4%"}, "mean coordination number": {"bar": "missed, with an error in a change of 13% (15% among films), against a bar of 10% and 69% for predicting no change", "least_change_taken_as_resolved": "17%"}}}, "atoms_in_the_cell": {"In": 16, "O": 66, "Sn": 21}, "density_g_per_cm3": 6.634, "youngs_modulus_gpa": 121.381, "mean_coordination": 5.757, "mean_bond_length_angstrom": 2.104, "formation_energy_ev_per_atom": -1.769, "static_dielectric_constant": 15.045, "refractive_index": 2.146, "bulk_modulus_gpa": 111.72, "shear_modulus_gpa": 46.015, "electronic_dielectric_constant": 4.337, "hse06_gap_between_levels_at_gamma_ev": 2.13, "failures": [], "structure_from_the_learned_potential": {"cubic_cell_side_angstrom": 11.062, "positions_angstrom": {"In": [[6.061, 2.4, 8.684], [10.039, 2.707, 7.447], [10.804, 9.116, 10.361], [1.418, 10.666, 2.305], [10.051, 4.346, 1.989], [3.7, 0.228, 10.568], [1.707, 5.306, 4.039], [5.282, 10.648, 7.663], [2.574, 2.792, 1.783], [0.697, 5.547, 7.022], [0.053, 8.729, 5.114], [6.675, 8.232, 5.908], [8.263, 10.671, 9.378], [0.104, 1.654, 10.656], [2.559, 8.289, 8.392], [9.293, 5.865, 4.915]], "O": [[0.601, 4.144, 5.3], [8.959, 0.834, 7.753], [6.935, 1.59, 1.969], [1.984, 9.112, 6.506], [10.92, 6.847, 5.68], [5.188, 6.904, 2.494], [10.458, 10.059, 6.507], [1.445, 9.832, 4.151], [8.701, 10.617, 2.055], [7.658, 8.164, 1.197], [3.103, 4.936, 9.364], [10.931, 0.879, 3.092], [1.63, 6.065, 0.806], [10.503, 4.735, 10.997], [0.167, 1.546, 6.164], [1.296, 1.326, 8.751], [5.026, 10.28, 0.753], [5.444, 1.575, 6.773], [3.189, 3.427, 7.024], [10.659, 5.919, 3.148], [9.505, 2.485, 0.985], [7.537, 3.099, 7.287], [5.321, 1.526, 4.236], [3.359, 4.571, 2.849], [4.432, 1.896, 1.368], [9.653, 4.691, 6.862], [5.347, 6.581, 5.454], [6.37, 0.416, 9.344], [2.159, 7.136, 3.054], [6.419, 4.0, 2.963], [1.693, 3.219, 10.804], [10.267, 8.541, 3.173], [2.524, 5.98, 5.958], [1.101, 9.084, 1.003], [8.292, 9.315, 4.933], [0.769, 4.018, 8.433], [2.43, 2.084, 4.041], [6.331, 7.223, 10.377], [3.82, 9.961, 8.955], [10.238, 7.356, 0.355], [4.759, 4.847, 0.482], [2.917, 0.457, 6.315], [9.658, 2.57, 9.436], [7.213, 9.827, 7.288], [1.028, 6.794, 8.821], [6.821, 3.161, 10.497], [8.066, 1.196, 4.817], [5.699, 4.866, 8.185], [4.121, 1.975, 9.468], [7.497, 4.643, 5.198], [0.86, 3.563, 2.599], [8.346, 5.461, 9.311], [4.212, 7.016, 8.105], [5.001, 3.906, 5.356], [8.04, 6.89, 6.652], [1.071, 9.692, 8.902], [3.96, 7.465, 0.167], [6.22, 9.496, 2.909], [10.002, 11.02, 10.518], [8.833, 8.646, 9.604], [4.933, 9.477, 5.893], [7.77, 6.993, 3.818], [3.625, 10.61, 3.176], [9.478, 3.082, 3.675], [1.958, 0.822, 0.708], [8.18, 5.197, 0.937]], "Sn": [[6.742, 2.688, 5.291], [4.232, 5.358, 6.72], [0.418, 7.425, 1.951], [6.191, 5.718, 3.858], [0.396, 2.423, 4.301], [8.609, 10.835, 6.168], [5.409, 0.3, 2.549], [5.653, 8.376, 1.075], [1.069, 10.98, 7.297], [8.727, 3.861, 10.546], [5.909, 3.287, 1.216], [7.717, 5.131, 7.42], [3.784, 2.169, 5.516], [3.467, 6.172, 1.676], [3.214, 9.903, 5.029], [4.808, 6.022, 9.813], [8.263, 8.931, 2.953], [8.911, 1.38, 2.64], [2.512, 2.968, 8.86], [8.347, 6.99, 10.742], [1.129, 5.238, 10.135]]}}, "structure_relaxed_by_dft": {"cubic_cell_side_angstrom": 11.047, "positions_angstrom": {"In": [[6.048, 2.406, 8.662], [10.02, 2.703, 7.429], [10.795, 9.079, 10.32], [1.417, 10.649, 2.298], [10.031, 4.335, 1.994], [3.7, 0.236, 10.551], [1.696, 5.317, 4.044], [5.275, 10.632, 7.646], [2.572, 2.797, 1.777], [0.689, 5.559, 7.024], [0.038, 8.722, 5.101], [6.668, 8.227, 5.886], [8.237, 10.648, 9.373], [0.106, 1.627, 10.638], [2.564, 8.282, 8.388], [9.282, 5.848, 4.902]], "O": [[0.606, 4.13, 5.307], [8.945, 0.835, 7.756], [6.927, 1.588, 1.969], [1.994, 9.082, 6.496], [10.908, 6.837, 5.663], [5.182, 6.9, 2.491], [10.451, 10.037, 6.52], [1.422, 9.854, 4.159], [8.688, 10.595, 2.05], [7.64, 8.137, 1.199], [3.092, 4.942, 9.366], [10.906, 0.871, 3.094], [1.631, 6.052, 0.816], [10.476, 4.738, 10.99], [0.166, 1.533, 6.149], [1.301, 1.329, 8.731], [5.033, 10.267, 0.745], [5.436, 1.57, 6.758], [3.194, 3.426, 7.021], [10.654, 5.912, 3.144], [9.486, 2.47, 0.984], [7.53, 3.092, 7.267], [5.313, 1.515, 4.227], [3.35, 4.572, 2.858], [4.426, 1.895, 1.363], [9.643, 4.694, 6.858], [5.335, 6.579, 5.44], [6.353, 0.425, 9.334], [2.168, 7.152, 3.054], [6.407, 3.985, 2.963], [1.685, 3.218, 10.794], [10.255, 8.526, 3.156], [2.518, 5.978, 5.957], [1.104, 9.072, 0.988], [8.311, 9.293, 4.929], [0.766, 4.022, 8.42], [2.43, 2.087, 4.031], [6.318, 7.214, 10.351], [3.823, 9.946, 8.946], [10.221, 7.333, 0.354], [4.753, 4.843, 0.485], [2.916, 0.449, 6.289], [9.66, 2.569, 9.42], [7.205, 9.808, 7.279], [1.018, 6.803, 8.83], [6.808, 3.157, 10.475], [8.053, 1.18, 4.815], [5.689, 4.852, 8.177], [4.115, 1.985, 9.462], [7.486, 4.64, 5.184], [0.849, 3.551, 2.59], [8.328, 5.447, 9.301], [4.212, 7.006, 8.089], [4.996, 3.908, 5.345], [8.022, 6.891, 6.648], [1.084, 9.693, 8.89], [3.944, 7.468, 0.168], [6.213, 9.48, 2.924], [9.986, 10.984, 10.498], [8.809, 8.623, 9.587], [4.933, 9.463, 5.873], [7.761, 6.982, 3.809], [3.62, 10.582, 3.16], [9.45, 3.082, 3.687], [1.959, 0.823, 0.704], [8.142, 5.182, 0.942]], "Sn": [[6.738, 2.683, 5.273], [4.229, 5.356, 6.705], [0.421, 7.42, 1.941], [6.181, 5.709, 3.848], [0.396, 2.416, 4.295], [8.608, 10.811, 6.173], [5.406, 0.296, 2.545], [5.643, 8.367, 1.071], [1.079, 10.966, 7.279], [8.713, 3.845, 10.534], [5.906, 3.282, 1.209], [7.709, 5.128, 7.408], [3.781, 2.168, 5.506], [3.465, 6.169, 1.68], [3.209, 9.868, 5.011], [4.798, 6.017, 9.798], [8.253, 8.914, 2.948], [8.897, 1.373, 2.64], [2.507, 2.974, 8.851], [8.331, 6.972, 10.728], [1.117, 5.23, 10.128]]}}, "run_times": ["melt and quench on the learned potential PET-MAD-S 1.6, 2 runs (103 atoms): 4,149 to 4,386 s each on 16 vCPUs (AMD EPYC, Intel Xeon).", "r²SCAN response to a field in our DFT code, 4 runs (103 atoms): 30 to 40 s each on one H100."]}